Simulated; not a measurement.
{"formula": "Y4SnSbN", "space_group": "Cmcm", "property": "Mössbauer parameters", "of": {"nucleus": "121Sb"}, "method": {"name": "r²SCAN+rVV10", "program": "dft", "known_error": "In our tests its isomer shifts missed 16 measured ones by 0.5 mm/s on average, and its quadrupole couplings missed 83 measured ones of various elements, three of them Sb's, by 10% in the median."}, "notes": ["The parameters are for atoms at rest. Velocities are for the γ ray of 37.13 keV. The coupling is eQVzz, for the ground level's tabulated quadrupole moment Q of −543 mb (Stone, IAEA, INDC(NDS)-0833, 2021).", "The hyperfine field rests on the calculated magnetic order, leaves out its orbital and dipolar parts, and isn't given as a value. At Sb in Pd₂MnSb it was 15% too large (Phys. Rev. C 13, OSTI 7362589).", "The isomer shift is against InSb, from the density at the nucleus by a straight line that is fitted to the measured shifts of 16 sites. In our tests that line put InSb itself at +0.47 mm/s, and not at zero. How well it ranks similar crystals hasn't been tested.", "Spin–orbit coupling is left out, which can move the gradients at and beside Sn and Sb. In our tests it moved some heavy elements' by next to nothing, and Bi's in Bi₂Se₃ by over half.", "The gradients are those of the magnetic state, whose order, uneven filling of the orbitals or slight distortion can give a site a gradient or an asymmetry that the structure's symmetry forbids."], "caution": "The crystal's structure or ground state is in some doubt; see the notes after the results.", "values": {"sites": {"Sb": {"isomer_shift_mm_per_s": 1.87, "quadrupole_coupling_mm_per_s": 2.01, "Vzz_1e21_V_per_m2": -4.6, "asymmetry": 0.11, "Vzz_axis": "along b (towards a neighbouring Y)", "contact_hyperfine_field_T": null}}}, "structure": {"cell": {"a": 6.548, "b": 16.069, "c": 6.55}, "sites": [["Y", "4c", 0, 0.0863, 0.25], ["Y", "4c", 0, 0.4146, 0.25], ["Y", "8d", 0.25, 0.25, 0], ["Sn", "4c", 0, 0.608, 0.25], ["Sb", "4c", 0, 0.8915, 0.25], ["N", "4c", 0, 0.2498, 0.25]], "relaxed_in": "r²SCAN+rVV10", "starting_structure": "a calculated one from the Alexandria database"}, "ground_state": {"method": "r²SCAN+rVV10", "program": "dft", "energy_above_hull_meV_per_atom": 82, "magnetic_order": "ferromagnetic"}, "notes_on_the_results": {"notes": ["At Sb the calculation gives a contact hyperfine field of −10.1 T, counted as positive along the crystal's net spin moment.", "By Löwdin's projections, Sb's valence shell holds 1.50 s and 3.94 p electrons, of which the p orbital along the axis of Vzz holds 1.33 electrons, and the two across it 1.30 each on average. These counts move charge from anions to cations, so they compare only between sites with like neighbours, and to about 0.03 electron. In our tests an imbalance of under 0.2 electron followed the gradient poorly. In a few test crystals an s electron was worth about −19 mm/s of shift, and a p electron +1.", "The remaining notes are on the crystal's structure and ground state.", "DFT often gives a metal weak moments that the real one lacks, so this one's may not be real."]}, "run_times": {"this_property": ["r²SCAN+rVV10 single point with electric field gradients, 2 runs (14 atoms, spin-polarised): 48 s (560 k-points) and 65 s (270 k-points) on 16 vCPUs.", "r²SCAN+rVV10 single point (14 atoms, 270 k-points, spin-polarised): 36 s on 16 vCPUs (AMD EPYC).", "Together these used 40 vCPU-minutes."]}}